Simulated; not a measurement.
{"material": "amorphous SiO₂/largely crystalline HfO₂ with an oxide layer of 75% Zr and 25% Lu", "family": "dipole layers between amorphous silica and largely crystalline hafnia", "design": {"dopant": "Zr", "codopant": "Lu", "share": 25}, "added_cations_1e14_per_cm2": {"Lu": 1.81, "Zr": 5.44}, "method": "Learned potentials made this structure. NEP89 quenched the two films, and PET-MAD relaxed them, and then, with every mass set to 25 u, melted the middle of the stack at 5000 K, held it at 3200 K for 4.5 ps, cooled it to 1400 K in 9 ps and then to 100 K, and relaxed it. r²SCAN at 500 eV (PAW, Γ point, dipole correction) then relaxed it for up to 12 steps, towards 0.12 eV/Å. Atoms tagged 0 stayed where the potentials put them, and those tagged 2 moved as one body. The undoped stacks' and crystalline oxides' values were calculated beforehand in the DFT code, with the same PAW files. A threshold shift is the vacuum step of a blank, which is the same stack with a layer of HfO₂, less this stack's.", "check_against_measurements": "This method missed its check: for six elements, differences between mean shifts were 0.32 V off, where 0.25 was allowed and predicting no change gives 0.44. That supports a large change's direction, and not its size. The other quantities are unchecked. No measured shift was compared for Lu. No measured shift was compared for Zr.", "limits": "There is no silicon channel, gate metal or fixed charge, and the layer was put at the interface by hand. The potentials have no explicit long-range electrostatics. PET-MAD's energies favour large dipoles more than r²SCAN's do, so it probably exaggerates differences between layers. The slab's free faces can set its gap. The melt's height is fixed by an assumed volume for each oxide, which the added thickness mostly repeats.", "note": "This is one small glass. Its step scatters from glass to glass by 0.6 to 1.2 V, depending on the layer, so only the mean of many is a prediction. A state's shares are as the DFT code divides it among the atoms, and another division would give other shares.", "zero_of_the_shifts": "The blank only adds HfO₂ to HfO₂, which should shift nothing, yet its vacuum step lies 0.26 ± 0.05 V from that of the stack with no layer, for an unknown cause. So the zero of these shifts is unsure by about that much, and those from the blank were mostly more negative than the measured ones. This layer's mean shift is negative from the blank and positive from the stack with no layer, so the calculation doesn't show which way it moves a threshold.", "threshold_shift_of_all_cells_V": {"mean": -0.093, "standard_error": 0.061, "cells": 127, "mean_from_the_stack_with_no_layer": 0.165}, "r2SCAN": {"vacuum_step_hafnia_less_silica_eV": -1.597, "slab_gap_eV": 3.772, "highest_filled_state_shares": {"O": 0.92, "Si": 0.0, "Hf": 0.04, "Zr": 0.0, "Lu": 0.03}, "lowest_empty_state_shares": {"O": 0.4, "Si": 0.01, "Hf": 0.04, "Zr": 0.53, "Lu": 0.02}, "threshold_shift_V": 0.494, "largest_force_left_eV_per_angstrom": 0.105, "dopants": {"Lu": {"effective_coordination_number": 5.73, "oxygen_bond_angstrom": 2.19, "share_of_its_oxygens_on_Si": 0.33, "share_of_its_oxygens_on_Hf": 0.67}, "Zr": {"effective_coordination_number": 5.13, "oxygen_bond_angstrom": 2.076, "share_of_its_oxygens_on_Si": 0.32, "share_of_its_oxygens_on_Hf": 0.56}}, "Si_O_Si_bridges": 43, "oxygens_on_one_Si": 10, "O_O_bonds": 0}, "structure_from_the_learned_potentials": {"cell_angstrom": [10.5, 10.5, 29.0], "elements": "O Si O Si O O Si Si O Si O Si O O O O Si O O O O Si Si O O O Si O O O O O Si O O O O Si O O O O Si O O Si Si Si O O O Si O O Si O O O O O O Si Si O O O O O Si Si Si Si O O O O O Hf O Hf O Hf O O O O Hf O O O Hf O O O Hf Hf O O O O O Hf O O O Hf O O O O O Hf Hf Hf Hf Hf Hf O O Hf O O O O Hf Hf O Hf O O Hf O Hf O O O O Hf Hf Hf O O O O O O O O O Zr O O Zr Lu O O O O O Zr O Zr O Zr Lu O Zr", "tags": "11000111100000111010100001100110101010001001010000001100100111111111110012121112111122121221121111122122122212211212212221221212222211112212121111111111111111111111111", "positions_angstrom": [[7.406, 0.05, 18.137], [6.818, 3.77, 10.636], [5.775, 4.204, 5.426], [0.482, 7.724, 6.07], [7.397, 4.171, 7.436], [3.151, 3.408, 9.679], [5.321, 10.358, 10.686], [2.107, 7.187, 11.734], [8.622, 3.028, 14.3], [7.151, 4.893, 5.99], [1.87, 5.605, 8.305], [2.647, 4.184, 8.316], [4.549, 8.046, 6.328], [10.038, 4.964, 7.301], [7.007, 2.622, 9.518], [7.265, 5.175, 9.992], [6.566, 6.554, 9.609], [0.224, 9.252, 5.525], [7.785, 7.612, 9.43], [6.677, 8.81, 7.44], [5.277, 3.945, 11.046], [1.114, 0.074, 5.978], [10.056, 5.0, 5.67], [2.691, 8.866, 8.231], [0.391, 0.531, 7.346], [1.2, 7.622, 13.002], [4.064, 2.879, 10.927], [0.072, 7.45, 7.645], [1.223, 1.496, 5.197], [10.238, 5.672, 9.824], [3.214, 2.818, 12.26], [8.544, 4.627, 5.166], [2.52, 9.502, 9.696], [0.797, 4.043, 5.19], [0.436, 2.977, 18.138], [3.434, 2.932, 5.481], [6.681, 10.04, 9.824], [5.918, 7.465, 6.959], [4.088, 4.281, 7.58], [10.306, 6.548, 5.188], [1.835, 8.308, 10.58], [8.363, 1.619, 7.531], [0.286, 5.98, 8.326], [0.608, 1.309, 12.03], [2.669, 10.062, 6.031], [8.584, 4.105, 13.071], [9.507, 0.617, 8.153], [7.537, 9.067, 8.786], [5.611, 6.534, 8.251], [2.092, 7.518, 6.018], [8.942, 9.605, 8.258], [4.738, 3.371, 6.384], [4.873, 1.4, 10.8], [9.839, 1.18, 9.626], [7.131, 2.637, 7.921], [1.788, 3.089, 7.443], [10.007, 4.533, 12.35], [5.706, 2.26, 7.154], [6.842, 6.506, 6.022], [6.041, 7.626, 13.61], [4.085, 9.566, 10.069], [0.655, 1.574, 10.48], [5.227, 7.805, 12.209], [5.761, 7.101, 10.891], [1.74, 5.638, 11.379], [1.836, 0.483, 9.883], [5.42, 9.505, 12.154], [1.812, 1.746, 15.591], [0.699, 0.512, 15.671], [0.413, 4.724, 10.997], [1.808, 2.898, 5.806], [3.081, 8.616, 6.666], [3.804, 8.233, 17.872], [2.018, 8.987, 23.83], [8.944, 2.625, 19.791], [5.519, 8.985, 23.826], [5.42, 5.518, 20.238], [7.214, 6.594, 19.704], [9.07, 5.441, 20.083], [3.769, 2.587, 23.393], [2.167, 2.72, 19.937], [3.856, 1.555, 19.697], [0.211, 0.104, 18.444], [3.624, 3.068, 17.608], [3.772, 4.057, 22.002], [7.271, 4.056, 22.011], [3.89, 1.395, 16.225], [2.027, 6.544, 23.775], [3.59, 5.641, 17.982], [0.268, 4.06, 22.014], [7.268, 2.583, 23.397], [9.107, 7.962, 20.128], [1.474, 9.729, 16.412], [9.018, 6.543, 23.782], [2.057, 4.135, 18.503], [0.269, 1.657, 19.713], [5.484, 0.209, 20.046], [3.332, 0.519, 18.04], [8.838, 5.375, 16.311], [2.022, 3.736, 23.822], [7.273, 1.331, 21.811], [5.862, 9.132, 18.017], [3.777, 6.585, 21.816], [0.261, 1.334, 21.816], [7.566, 7.976, 18.132], [5.521, 5.174, 22.299], [0.266, 9.305, 22.017], [7.272, 6.583, 21.82], [7.045, 5.158, 18.309], [3.767, 9.305, 22.01], [9.017, 3.734, 23.83], [0.26, 6.771, 19.763], [4.085, 6.883, 16.34], [3.77, 7.836, 23.403], [3.848, 6.788, 19.705], [0.268, 7.839, 23.41], [9.019, 5.175, 22.306], [2.029, 7.92, 19.799], [5.52, 1.291, 23.762], [7.269, 7.835, 23.407], [3.768, 1.33, 21.811], [8.935, 0.174, 20.225], [7.271, 9.303, 22.012], [5.52, 6.541, 23.776], [9.04, 9.346, 18.709], [0.267, 2.587, 23.4], [3.854, 0.435, 14.35], [5.52, 10.419, 22.293], [0.271, 6.586, 21.825], [9.017, 8.986, 23.834], [2.017, 10.422, 22.299], [5.516, 3.733, 23.823], [5.687, 3.842, 17.478], [5.556, 7.945, 19.674], [7.549, 2.708, 17.471], [5.572, 2.685, 19.286], [2.017, 1.295, 23.767], [9.017, 10.423, 22.3], [7.26, 1.506, 19.594], [2.022, 5.176, 22.3], [2.039, 5.397, 20.151], [9.015, 1.292, 23.773], [0.439, 5.525, 18.086], [5.171, 10.361, 16.501], [2.086, 0.169, 20.185], [7.074, 0.255, 14.593], [5.569, 2.499, 15.928], [1.766, 6.888, 15.808], [5.507, 5.443, 16.022], [10.31, 6.745, 16.446], [7.708, 3.395, 11.911], [0.699, 3.256, 10.331], [7.376, 6.508, 15.229], [9.04, 4.163, 18.239], [0.855, 10.325, 14.178], [3.662, 7.355, 12.247], [5.903, 7.999, 16.185], [9.688, 0.915, 16.02], [3.753, 8.249, 14.835], [5.487, 9.594, 14.596], [8.964, 7.765, 15.411], [1.973, 9.485, 18.48], [0.072, 8.064, 18.014], [1.854, 8.567, 14.577], [2.133, 1.519, 13.371], [7.859, 5.437, 13.657], [7.865, 1.747, 15.591]]}, "structure_after_r2SCAN": {"cell_angstrom": [10.5, 10.5, 29.0], "elements": "O Si O Si O O Si Si O Si O Si O O O O Si O O O O Si Si O O O Si O O O O O Si O O O O Si O O O O Si O O Si Si Si O O O Si O O Si O O O O O O Si Si O O O O O Si Si Si Si O O O O O Hf O Hf O Hf O O O O Hf O O O Hf O O O Hf Hf O O O O O Hf O O O Hf O O O O O Hf Hf Hf Hf Hf Hf O O Hf O O O O Hf Hf O Hf O O Hf O Hf O O O O Hf Hf Hf O O O O O O O O O Zr O O Zr Lu O O O O O Zr O Zr O Zr Lu O Zr", "tags": "11000111100000111010100001100110101010001001010000001100100111111111110012121112111122121221121111122122122212211212212221221212222211112212121111111111111111111111111", "positions_angstrom": [[7.382, 0.092, 18.129], [6.828, 3.788, 10.634], [5.775, 4.204, 5.426], [0.482, 7.724, 6.07], [7.397, 4.171, 7.436], [3.156, 3.418, 9.681], [5.315, 10.384, 10.669], [2.065, 7.231, 11.712], [8.622, 3.084, 14.304], [7.151, 4.893, 5.99], [1.87, 5.605, 8.305], [2.647, 4.184, 8.316], [4.549, 8.046, 6.328], [10.038, 4.964, 7.301], [7.006, 2.637, 9.518], [7.262, 5.199, 10.002], [6.543, 6.569, 9.624], [0.224, 9.252, 5.525], [7.762, 7.626, 9.457], [6.677, 8.81, 7.44], [5.292, 3.958, 11.064], [1.114, 0.074, 5.978], [10.056, 5.0, 5.67], [2.691, 8.866, 8.231], [0.391, 0.531, 7.346], [1.134, 7.628, 12.972], [4.074, 2.906, 10.926], [0.072, 7.45, 7.645], [1.223, 1.496, 5.197], [10.224, 5.691, 9.822], [3.215, 2.876, 12.257], [8.544, 4.627, 5.166], [2.509, 9.535, 9.676], [0.797, 4.043, 5.19], [0.412, 3.0, 18.141], [3.434, 2.932, 5.481], [6.667, 10.063, 9.799], [5.918, 7.465, 6.959], [4.088, 4.281, 7.58], [10.306, 6.548, 5.188], [1.8, 8.363, 10.57], [8.363, 1.619, 7.531], [0.286, 5.98, 8.326], [0.627, 1.341, 12.008], [2.669, 10.062, 6.031], [8.581, 4.152, 13.065], [9.507, 0.617, 8.153], [7.537, 9.067, 8.786], [5.611, 6.534, 8.251], [2.092, 7.518, 6.018], [8.942, 9.605, 8.258], [4.738, 3.371, 6.384], [4.863, 1.425, 10.8], [9.842, 1.185, 9.624], [7.131, 2.637, 7.921], [1.788, 3.089, 7.443], [10.017, 4.568, 12.361], [5.706, 2.26, 7.154], [6.842, 6.506, 6.022], [5.97, 7.662, 13.621], [4.067, 9.599, 10.074], [0.662, 1.603, 10.454], [5.19, 7.844, 12.202], [5.712, 7.098, 10.9], [1.742, 5.67, 11.356], [1.843, 0.524, 9.856], [5.414, 9.537, 12.137], [1.782, 1.774, 15.596], [0.678, 0.533, 15.658], [0.409, 4.752, 10.994], [1.808, 2.898, 5.806], [3.081, 8.616, 6.666], [3.778, 8.294, 17.863], [1.976, 9.031, 23.83], [8.909, 2.657, 19.791], [5.476, 9.029, 23.826], [5.369, 5.563, 20.234], [7.173, 6.634, 19.702], [9.038, 5.478, 20.083], [3.727, 2.632, 23.393], [2.146, 2.767, 19.941], [3.827, 1.59, 19.702], [0.177, 0.135, 18.458], [3.601, 3.131, 17.597], [3.729, 4.101, 22.002], [7.229, 4.1, 22.011], [3.877, 1.453, 16.225], [1.985, 6.588, 23.775], [3.528, 5.711, 17.976], [0.226, 4.104, 22.014], [7.226, 2.627, 23.397], [9.077, 8.005, 20.141], [1.417, 9.741, 16.403], [8.976, 6.587, 23.782], [2.027, 4.173, 18.509], [0.244, 1.69, 19.713], [5.449, 0.25, 20.049], [3.286, 0.576, 18.039], [8.773, 5.435, 16.329], [1.98, 3.78, 23.822], [7.231, 1.375, 21.811], [5.845, 9.172, 18.004], [3.735, 6.629, 21.816], [0.219, 1.378, 21.816], [7.541, 8.005, 18.13], [5.479, 5.218, 22.299], [0.224, 9.35, 22.017], [7.23, 6.628, 21.82], [7.011, 5.191, 18.331], [3.725, 9.349, 22.01], [8.975, 3.778, 23.83], [0.224, 6.808, 19.758], [4.043, 6.945, 16.334], [3.728, 7.88, 23.403], [3.809, 6.839, 19.701], [0.226, 7.883, 23.41], [8.977, 5.219, 22.306], [1.985, 7.964, 19.781], [5.478, 1.335, 23.762], [7.227, 7.88, 23.407], [3.726, 1.374, 21.811], [8.892, 0.209, 20.226], [7.229, 9.347, 22.012], [5.478, 6.585, 23.776], [9.006, 9.379, 18.72], [0.225, 2.631, 23.4], [3.884, 0.544, 14.333], [5.478, 10.463, 22.293], [0.229, 6.63, 21.825], [8.975, 9.03, 23.834], [1.975, 10.466, 22.299], [5.474, 3.777, 23.823], [5.664, 3.891, 17.47], [5.52, 7.981, 19.651], [7.529, 2.758, 17.448], [5.541, 2.71, 19.274], [1.975, 1.339, 23.767], [8.975, 10.467, 22.3], [7.228, 1.537, 19.597], [1.98, 5.22, 22.3], [1.992, 5.436, 20.152], [8.973, 1.336, 23.774], [0.405, 5.555, 18.076], [5.14, 10.416, 16.506], [2.051, 0.207, 20.183], [7.043, 0.303, 14.595], [5.544, 2.558, 15.914], [1.733, 6.914, 15.806], [5.483, 5.506, 16.044], [10.271, 6.782, 16.442], [7.731, 3.418, 11.901], [0.694, 3.287, 10.321], [7.346, 6.55, 15.216], [9.016, 4.203, 18.248], [0.858, 10.356, 14.161], [3.609, 7.448, 12.246], [5.877, 8.05, 16.179], [9.662, 0.924, 16.001], [3.694, 8.343, 14.858], [5.453, 9.651, 14.595], [8.947, 7.792, 15.381], [1.948, 9.528, 18.47], [0.021, 8.092, 18.012], [1.787, 8.565, 14.548], [2.139, 1.56, 13.365], [7.842, 5.482, 13.635], [7.849, 1.788, 15.585]]}, "run_times": ["melt and quench of 2 cells with the learned potential PET-MAD, 64 runs (167 atoms): 2,313 to 8,141 s each on 4 vCPUs (AMD EPYC, Intel Xeon).", "r²SCAN relaxation, 128 runs (167 atoms): 123 to 738 s each on 16 vCPUs (AMD EPYC, Intel Xeon).", "HSE06 single point, 4 runs (167 atoms): 659 to 696 s each on 16 vCPUs (AMD EPYC)."]}